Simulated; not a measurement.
{"formula": "Ba(BF4)F", "space_group": "Pmn2_1", "property": "infrared spectrum", "method": {"name": "r²SCAN, from the harmonic vibrations at Γ and the Born charges", "program": "our DFT code", "known_error": "In our tests of r²SCAN on 200 measured infrared and Raman lines of 41 crystals, half of the frequencies were within 1.6% and nine in ten within 7%, soft ones worst, but no intensity was compared with a measurement."}, "notes": ["By symmetry, the optical modes are 8A2, seen in Raman spectra alone; and 12A1 + 7B1 + 12B2, seen in both Raman and infrared spectra.", "Only a few kinds of bond are examined in naming a mode's motion, so it may also stretch others.", "The lines are at their harmonic, transverse frequencies, and a negative one is imaginary. Stability away from Γ wasn't calculated. Intensities are areas, averaged over directions and for a mole of the formula as it's written. A relative one has the largest as 100, and is null where symmetry forbids the line. Brackets give the direction of the field that is absorbed. Only the main shares of the kinetic energy are given.", "The remaining notes are on the crystal's structure and ground state.", "The gap of a halide in r²SCAN is typically 25 to 35% too narrow, by our tests."], "caution": "Some of these results are doubtful; see the notes after them.", "structure": {"cell": {"a": 4.984, "b": 8.501, "c": 4.483}, "sites": [["Ba", "2a", 0, 0.1609, 0], ["B", "2a", 0, 0.6393, 0.095], ["F", "2a", 0, 0.4857, -0.0013], ["F", "2a", 0, 0.6511, 0.4054], ["F", "2a", 0, 0.9826, 0.4974], ["F", "4b", 0.2286, 0.7204, 0.9887]], "relaxed_in": "r²SCAN", "starting_structure": "a calculated one, made by putting other elements into a structure from the Materials Project or the Crystallography Open Database and relaxing it with the learned potential PET-OMat"}, "values": {"infrared_active_lines": 31, "strongest_line_cm-1": 980, "its_intensity_km_per_mol": 729, "total_intensity_km_per_mol": 2714, "highest_polar_longitudinal_frequency_cm-1": 1245, "lines": [{"frequency_cm-1": -13, "symmetry": "A2", "relative_intensity": null, "raman_active": true, "kinetic_energy": "F 91%", "motion": "turns BF₄ groups"}, {"frequency_cm-1": 56, "symmetry": "B1 (∥ a)", "relative_intensity": 0, "raman_active": true, "kinetic_energy": "F 99%", "motion": "turns BF₄ groups"}, {"frequency_cm-1": 65, "symmetry": "B2 (∥ b)", "relative_intensity": 0, "raman_active": true, "kinetic_energy": "Ba 51%, F 43%"}, {"frequency_cm-1": 84, "symmetry": "A2", "relative_intensity": null, "raman_active": true, "kinetic_energy": "Ba 77%, F 23%"}, {"frequency_cm-1": 98, "symmetry": "A1 (∥ c)", "relative_intensity": 2, "raman_active": true, "kinetic_energy": "F 81%, Ba 15%"}, {"frequency_cm-1": 99, "symmetry": "B2 (∥ b)", "relative_intensity": 0, "raman_active": true, "kinetic_energy": "F 80%, Ba 18%", "motion": "turns BF₄ groups"}, {"frequency_cm-1": 99, "symmetry": "B1 (∥ a)", "relative_intensity": 6, "raman_active": true, "kinetic_energy": "F 63%, Ba 32%", "motion": "shifts BF₄ groups"}, {"frequency_cm-1": 115, "symmetry": "A1 (∥ c)", "relative_intensity": 0, "raman_active": true, "kinetic_energy": "Ba 65%, F 32%"}, {"frequency_cm-1": 116, "symmetry": "A2", "relative_intensity": null, "raman_active": true, "kinetic_energy": "F 86%", "motion": "turns BF₄ groups"}, {"frequency_cm-1": 121, "symmetry": "B2 (∥ b)", "relative_intensity": 12, "raman_active": true, "kinetic_energy": "F 54%, Ba 41%", "motion": "shifts BF₄ groups"}, {"frequency_cm-1": 129, "symmetry": "A1 (∥ c)", "relative_intensity": 0, "raman_active": true, "kinetic_energy": "F 81%"}, {"frequency_cm-1": 140, "symmetry": "B2 (∥ b)", "relative_intensity": 0, "raman_active": true, "kinetic_energy": "F 65%, Ba 30%"}, {"frequency_cm-1": 145, "symmetry": "A1 (∥ c)", "relative_intensity": 0, "raman_active": true, "kinetic_energy": "F 61%, Ba 30%", "motion": "shifts BF₄ groups"}, {"frequency_cm-1": 149, "symmetry": "B1 (∥ a)", "relative_intensity": 17, "raman_active": true, "kinetic_energy": "F 89%"}, {"frequency_cm-1": 163, "symmetry": "A2", "relative_intensity": null, "raman_active": true, "kinetic_energy": "F 89%", "motion": "shifts BF₄ groups"}, {"frequency_cm-1": 166, "symmetry": "B1 (∥ a)", "relative_intensity": 0, "raman_active": true, "kinetic_energy": "F 100%", "motion": "turns BF₄ groups"}, {"frequency_cm-1": 170, "symmetry": "A1 (∥ c)", "relative_intensity": 21, "raman_active": true, "kinetic_energy": "F 82%, Ba 18%"}, {"frequency_cm-1": 195, "symmetry": "B2 (∥ b)", "relative_intensity": 0, "raman_active": true, "kinetic_energy": "F 99%"}, {"frequency_cm-1": 195, "symmetry": "A2", "relative_intensity": null, "raman_active": true, "kinetic_energy": "F 100%"}, {"frequency_cm-1": 220, "symmetry": "A1 (∥ c)", "relative_intensity": 0, "raman_active": true, "kinetic_energy": "F 100%"}, {"frequency_cm-1": 266, "symmetry": "B2 (∥ b)", "relative_intensity": 10, "raman_active": true, "kinetic_energy": "F 96%"}, {"frequency_cm-1": 351, "symmetry": "A1 (∥ c)", "relative_intensity": 0, "raman_active": true, "kinetic_energy": "F 100%", "motion": "bends BF₄ groups"}, {"frequency_cm-1": 355, "symmetry": "B2 (∥ b)", "relative_intensity": 0, "raman_active": true, "kinetic_energy": "F 100%", "motion": "bends BF₄ groups"}, {"frequency_cm-1": 358, "symmetry": "A2", "relative_intensity": null, "raman_active": true, "kinetic_energy": "F 100%", "motion": "bends BF₄ groups"}, {"frequency_cm-1": 370, "symmetry": "B1 (∥ a)", "relative_intensity": 0, "raman_active": true, "kinetic_energy": "F 100%", "motion": "bends BF₄ groups"}, {"frequency_cm-1": 523, "symmetry": "A1 (∥ c)", "relative_intensity": 1, "raman_active": true, "kinetic_energy": "F 91%", "motion": "bends BF₄ groups"}, {"frequency_cm-1": 526, "symmetry": "B2 (∥ b)", "relative_intensity": 0, "raman_active": true, "kinetic_energy": "F 91%", "motion": "bends BF₄ groups"}, {"frequency_cm-1": 527, "symmetry": "B1 (∥ a)", "relative_intensity": 0, "raman_active": true, "kinetic_energy": "F 92%", "motion": "bends BF₄ groups"}, {"frequency_cm-1": 533, "symmetry": "B2 (∥ b)", "relative_intensity": 0, "raman_active": true, "kinetic_energy": "F 91%", "motion": "bends BF₄ groups"}, {"frequency_cm-1": 535, "symmetry": "A1 (∥ c)", "relative_intensity": 2, "raman_active": true, "kinetic_energy": "F 92%", "motion": "bends BF₄ groups"}, {"frequency_cm-1": 535, "symmetry": "A2", "relative_intensity": null, "raman_active": true, "kinetic_energy": "F 94%", "motion": "bends BF₄ groups"}, {"frequency_cm-1": 784, "symmetry": "B2 (∥ b)", "relative_intensity": 0, "raman_active": true, "kinetic_energy": "F 99%", "motion": "stretches B–F symmetrically"}, {"frequency_cm-1": 787, "symmetry": "A1 (∥ c)", "relative_intensity": 0, "raman_active": true, "kinetic_energy": "F 100%", "motion": "stretches B–F symmetrically"}, {"frequency_cm-1": 980, "symmetry": "B1 (∥ a)", "relative_intensity": 100, "raman_active": true, "kinetic_energy": "B 82%, F 18%", "motion": "stretches B–F antisymmetrically"}, {"frequency_cm-1": 988, "symmetry": "A2", "relative_intensity": null, "raman_active": true, "kinetic_energy": "B 82%, F 18%", "motion": "stretches B–F antisymmetrically"}, {"frequency_cm-1": 1032, "symmetry": "A1 (∥ c)", "relative_intensity": 78, "raman_active": true, "kinetic_energy": "B 78%, F 22%", "motion": "stretches B–F antisymmetrically"}, {"frequency_cm-1": 1035, "symmetry": "B2 (∥ b)", "relative_intensity": 16, "raman_active": true, "kinetic_energy": "B 78%, F 22%", "motion": "stretches B–F antisymmetrically"}, {"frequency_cm-1": 1138, "symmetry": "A1 (∥ c)", "relative_intensity": 7, "raman_active": true, "kinetic_energy": "B 80%, F 20%", "motion": "stretches B–F antisymmetrically"}, {"frequency_cm-1": 1167, "symmetry": "B2 (∥ b)", "relative_intensity": 94, "raman_active": true, "kinetic_energy": "B 78%, F 22%", "motion": "stretches B–F antisymmetrically"}]}, "ground_state": {"method": "r²SCAN", "program": "our DFT code", "energy_above_hull_meV_per_atom": 0, "magnetic_order": "none"}, "notes_on_the_results": {"notes": ["The second strongest line, at 1167 cm⁻¹, is 94% as strong as the strongest, so a small error could make them change places.", "The Born charges, as means over directions and each element's atoms, are 2.63 for Ba, 2.46 for B and −1.02 for F. A line's dipole needn't follow from the mean Born charges, since their principal values run from −1.68 to −0.55 for F.", "The lowest vibration at Γ, at 13i cm⁻¹, is too near zero to tell whether the crystal would distort.", "The remaining notes are on the crystal's structure and ground state.", "An estimate puts this formula's other structure higher. It rests on a stored DFT result in VASP's r²SCAN, shifted by a fit to the scale of our DFT code's r²SCAN. Only the shift depends on a structure that a learned potential relaxed."]}, "run_times": {"this_property": ["Our DFT code, r²SCAN DFPT Γ-point phonons, permittivity and Born charges with their ground state (14 atoms, 48 k-points, further k-points of its own for the field's response): 29 s on 16 vCPUs (AMD EPYC)."]}}